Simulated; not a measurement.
{"material": "amorphous HfAl₂O₅", "defect": "Be in place of Al", "method": "These results are calculated by density functional theory, in the hybrid HSE06 unless a key names another functional. The film is modelled by 6 periodic cells, with no surface, which were chosen from 8 for a low energy and a wide gap. First the learned potential PET-MAD-S 1.6 quenched them from the melt at about 70 K/ps, with springs to keep hot anions from pairing. r²SCAN then aged each by keeping whichever of over 100 local disturbances lowered it, and r²SCAN+rVV10 relaxed it to zero stress. Plain r²SCAN then relaxed its atoms once more. Each site is a random Al atom of a cell. The film only relaxes about the defect, and isn't melted or annealed with it, so an impurity that was there during growth may be bonded otherwise. Our plane-wave PAW DFT code relaxed each charge at fixed volume and spin, first in r²SCAN (500 eV) from distorted starts and from the neighbouring charges' structures, and then in HSE06 (450 eV) from the best of those, at the k-point (¼, ¼, ¼), with Γ too for the band edges. Spin–orbit coupling and zero-point motion are left out. Charged cells have Kumagai and Oba's correction, and vertical levels that of Gake et al., both in our own code, with the film's dielectric constants from perturbation theory in r²SCAN, at Γ in one to three of its cells.", "known_error": "In our tests, mostly on vacancies, H and main-group guests in oxides and nitrides, a site's thermodynamic level in HSE06 moved by 0.05 eV in VASP at the same structures (root mean square), by 0.2 in a cell four times as large, and by 0.2 with 60% more starts, which moved a mean of six sites by 0.1. Most hardly moved, and a few by 1 eV or more. Those starts moved HSE06's vertical levels by 0.4 eV, and formation energies in both HSE06 and r²SCAN by 0.2, apart from two sites in Si₃N₄. Where we compared them, HSE06's gaps of such cells lay from about 1.5 eV under measured ones (SiO₂ and AlN) to about 1 over (Nb₂O₅), so whether a level near an edge is in a real film's gap isn't settled.", "check_against_measurements": "In HSE06, eleven vertical levels in amorphous oxides were 0.9 eV from measured absorption, photoemission and detrapping energies (root mean square), which misses our bar of 0.6, though an absorption also has the attraction that these leave out. The error in a change was 1.2 eV, against 2.1 for predicting none. HSE06's thermodynamic levels in two silicate glasses failed against redox potentials in melts: under 80% of pairs were in order, and changes were worse than predicting none. A melt compensates each charge and these cells don't, and the errors follow the defect's charge, by about 1 eV for each unit.", "definitions": "A level is the Fermi level at which two relaxed charges are equal in energy, whatever barrier lies between them. A vertical level keeps the atoms of its first charge, and has no attraction between electron and hole. Each method's edges are its own highest filled and lowest empty levels of the same cell with nothing added. They can be tail states, and they and the film's own traps can lie on the miscoordinated atoms that a fast quench leaves. U is the level at which a charge gains an electron less that at which it loses one. It is given only at sites where every carrier is on or beside the defect, and the spin on the Be changes in both steps with no bond between anions made or broken, so its mean needn't be the difference of the mean levels. A carrier counts as spread if under about half of it lies in a sphere of 15 atoms' volume. So small a cell can't hold a shallow, hydrogen-like state. A state with no unpaired electron is spin-restricted. Each method has its own state of each charge, which is the lowest that it found, except that one with a spread carrier has to be 0.7 eV lower to count, and one with a carrier trapped elsewhere 0.5 eV. Charges that weren't tried can be lower, as the film itself can trap further carriers. A bond is any contact within 0.45 Å of the covalent radii's sum that no third atom bridges at over 80°. Formation energies have the Fermi level at the method's own valence edge, and exchange atoms with hcp Be and fcc Al. They leave out what the glass itself gained, where undoing the defect shows a gain. If the Be held all the change, its formal valence would be the charge plus 3. An atom's spin or share is that in its Voronoi cell.", "charges_tried": ["0", "−1"], "site": "3 of 6", "place_angstrom": [1.1, 8.61, 6.72], "bonds_of_the_Al_that_was_there_in_r2scan": "O at 1.81, O at 1.83, O at 1.88, O at 1.93, O at 2.05, O at 2.13 Å", "the_host_cells_atoms_by_number_of_bonds_in_r2scan": {"Al": {"4": 9, "5": 15, "6": 4}, "Hf": {"6": 4, "7": 8, "8": 2}, "O": {"2": 1, "3": 47, "4": 22}}, "structure_before_relaxing_made_from_the_r2scan_host": {"lattice_angstrom": [[10.481, 0.263, -0.038], [0.264, 10.59, -0.136], [-0.039, -0.135, 10.837]], "positions_angstrom": {"Al1": [2.54, 3.18, 4.39], "Al2": [7.61, 3.88, 3.61], "Al3": [4.09, 4.8, 6.17], "Al4": [2.14, 8.14, 10.09], "Al5": [4.67, 5.15, 3.28], "Al6": [9.76, 1.92, 10.57], "Al7": [1.59, 0.49, 8.94], "Al8": [3.72, 10.26, 3.5], "Al9": [9.7, 6.68, 6.04], "Al10": [6.31, 9.16, 2.06], "Al11": [3.95, 3.42, 10.56], "Al12": [9.69, 4.06, 1.84], "Al13": [10.24, 7.91, 8.89], "Al14": [7.59, 6.3, 1.47], "Al15": [4.96, 1.39, 8.42], "Al16": [0.6, 8.87, 3.81], "Al17": [2.54, 2.82, 7.79], "Al18": [7.03, 5.8, 5.54], "Al19": [2.71, 5.88, 8.88], "Al20": [3.35, 7.82, 2.44], "Al21": [9.65, 8.5, 0.91], "Al22": [8.26, 8.24, 3.76], "Al23": [0.82, 0.79, 4.53], "Al24": [1.73, 5.48, 1.15], "Al25": [1.81, 6.0, 4.28], "Al26": [3.59, 10.35, 6.35], "Al27": [10.05, 3.88, 5.13], "Hf28": [7.59, 8.49, 7.12], "Hf29": [4.67, 6.72, 10.85], "Hf30": [1.92, 1.95, 1.38], "Hf31": [9.55, 1.03, 7.12], "Hf32": [7.17, 3.52, 10.49], "Hf33": [4.58, 7.74, 7.24], "Hf34": [7.5, 0.05, 9.79], "Hf35": [8.48, 0.85, 2.29], "Hf36": [7.74, 6.49, 9.3], "Hf37": [5.11, 1.92, 2.23], "Hf38": [4.42, 10.18, 0.06], "Hf39": [10.28, 4.29, 8.42], "Hf40": [7.05, 3.12, 7.06], "Hf41": [6.4, 0.3, 5.38], "O42": [5.92, 7.19, 5.9], "O43": [7.96, 4.56, 1.71], "O44": [9.86, 8.2, 7.03], "O45": [2.31, 8.97, 3.36], "O46": [3.54, 5.99, 7.27], "O47": [9.78, 6.16, 9.02], "O48": [5.51, 3.45, 0.78], "O49": [1.46, 7.47, 8.39], "O50": [1.8, 4.37, 8.51], "O51": [10.19, 2.38, 1.48], "O52": [0.83, 7.2, 5.14], "O53": [5.82, 8.59, 0.39], "O54": [3.98, 3.45, 3.28], "O55": [5.61, 10.54, 9.31], "O56": [8.08, 6.46, 7.06], "O57": [5.83, 0.27, 1.38], "O58": [9.23, 0.88, 9.25], "O59": [10.29, 5.06, 6.48], "O60": [0.83, 10.07, 7.77], "O61": [8.57, 6.69, 4.64], "O62": [2.51, 3.87, 0.84], "O63": [0.13, 5.12, 1.5], "O64": [9.0, 2.91, 7.6], "O65": [8.76, 10.03, 0.68], "O66": [7.3, 4.57, 8.74], "O67": [1.02, 1.2, 10.51], "O68": [7.99, 1.82, 0.42], "O69": [9.35, 3.62, 10.21], "O70": [10.23, 0.31, 3.19], "O71": [5.78, 4.56, 6.37], "O72": [2.15, 6.3, 10.61], "O73": [7.14, 7.6, 2.54], "O74": [0.38, 8.28, 10.57], "O75": [5.58, 1.7, 6.75], "O76": [7.02, 2.29, 3.01], "O77": [7.91, 10.47, 7.52], "O78": [7.94, 1.5, 5.73], "O79": [4.77, 8.89, 3.0], "O80": [2.9, 8.75, 6.54], "O81": [3.98, 2.82, 8.86], "O82": [4.47, 6.33, 1.99], "O83": [0.94, 2.09, 8.15], "O84": [2.09, 6.49, 2.61], "O85": [7.81, 9.14, 5.25], "O86": [3.59, 5.64, 4.64], "O87": [0.47, 9.8, 5.34], "O88": [3.74, 1.65, 11.16], "O89": [6.23, 7.64, 8.49], "O90": [0.09, 1.95, 5.62], "O91": [8.02, 4.15, 5.43], "O92": [2.73, 9.84, 9.73], "O93": [4.16, 5.06, 9.86], "O94": [9.83, 8.37, 2.75], "O95": [8.5, 8.55, 9.11], "O96": [3.12, 0.86, 7.83], "O97": [5.28, 9.72, 6.41], "O98": [4.96, 0.77, 4.01], "O99": [6.61, 2.11, 9.07], "O100": [3.21, 0.46, 2.07], "O101": [6.57, 5.88, 0.04], "O102": [3.09, 3.32, 6.12], "O103": [1.64, 2.03, 3.42], "O104": [3.3, 8.44, 0.77], "O105": [1.22, 4.37, 4.44], "O106": [2.6, 0.41, 5.05], "O107": [7.59, 10.04, 3.11], "O108": [8.67, 7.14, 0.4], "O109": [3.78, 7.56, 9.22], "O110": [6.33, 5.11, 3.8], "O111": [9.38, 3.67, 3.52], "Be112": [1.1, 8.61, 6.72]}}, "gap_in_hse06_ev": 5.73, "gap_in_r2scan_ev": 4.53, "levels": [{"charges": "0/−1", "above_valence_edge_in_hse06_ev": 1.36, "below_conduction_edge_in_hse06_ev": 4.37, "above_valence_edge_in_r2scan_ev": 0.66, "notes_on_hse06": ["Here a carrier lies mainly on the film's atoms beyond the defect's first neighbours at charge 0, in a trap that the film has anyway or that the defect made."]}], "states_in_hse06": [{"charge": "0", "unpaired_electrons": 1, "carriers": "some trapped elsewhere in the film", "lowest_of_the_charges_tried_at_fermi_levels": "below 1.36 eV", "formation_energy_in_r2scan_ev": 3.51, "bonds_of_the_added_Be": "O at 1.53, O at 1.58, O at 1.58 Å", "atoms_with_most_spin": [{"atom": "O70", "spin": 0.48, "from_the_added_atom_angstrom": 5.1, "bonds": "Al at 1.80, Hf at 2.03 Å"}, {"atom": "O87", "spin": 0.48, "from_the_added_atom_angstrom": 3.0, "bonds": "Al at 1.80, Al at 1.86, Hf at 2.57 Å"}], "unpaired_electrons_tried_in_either_method": [1], "starts": {"HSE06": 3, "r²SCAN": 10}, "largest_force_ev_per_angstrom": 0.018, "relaxed_positions_of_atoms_that_moved_over_0.15_angstrom": {"Al16": [0.67, 8.56, 3.95], "Hf28": [7.73, 8.42, 7.05], "Hf35": [8.32, 0.86, 2.23], "O52": [0.76, 7.06, 4.97], "O60": [0.92, 10.1, 7.6], "O70": [10.1, 0.56, 3.17], "O87": [0.17, 9.93, 5.0], "Be112": [1.53, 8.67, 7.37]}}, {"charge": "−1", "unpaired_electrons": 0, "lowest_of_the_charges_tried_at_fermi_levels": "above 1.36 eV", "formation_energy_in_r2scan_ev": 4.17, "correction_included_in_hse06_ev": 0.2, "bonds_of_the_added_Be": "O at 1.54, O at 1.56, O at 1.59 Å", "other_minima": [{"uncorrected_energy_over_this_in_hse06_ev": 0.19, "unpaired_electrons": 0}], "unpaired_electrons_tried_in_either_method": [0], "starts": {"HSE06": 2, "r²SCAN": 7}, "largest_force_ev_per_angstrom": 0.018, "relaxed_positions_of_atoms_that_moved_over_0.15_angstrom": {"Al12": [9.72, 4.24, 1.84], "Al16": [0.64, 8.62, 4.06], "Al23": [0.65, 0.79, 4.36], "Hf28": [7.73, 8.41, 7.07], "Hf31": [9.57, 0.95, 6.98], "Hf35": [8.27, 0.8, 2.24], "O51": [10.38, 2.76, 1.29], "O52": [0.75, 7.05, 4.97], "O63": [0.09, 5.35, 1.49], "O69": [9.31, 3.63, 10.06], "O70": [10.04, 0.7, 2.93], "O87": [0.2, 9.96, 5.12], "Be112": [1.51, 8.65, 7.37]}}]}